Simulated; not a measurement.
{"formula": "PuH2CP2O6", "space_group": "C2/m", "property": "Bader charges", "method": {"name": "r²SCAN+U (U = 1 eV on Pu), with Bader's analysis of the density", "program": "our DFT code", "known_error": "In our tests on over 100 crystals, our DFT code's and VASP's mean charges of an element differed by 0.01 e in the median, and by about 0.3 e at most, in perchlorates, where our DFT code's match a calculation with all the electrons."}, "notes": ["A Bader charge is not an oxidation state: in a salt it's usually smaller, and in an alloy it also counts how the atoms share the space.", "Our own script averages the atoms' charges, and gives any maximum of the density on a bond between two like atoms of a non-metal or metalloid to those atoms.", "The values leave out spin–orbit coupling.", "The remaining notes are on the crystal's structure and ground state.", "An order of f orbitals can distort a crystal far more here than it really does.", "r²SCAN+U can choose the wrong magnetic order, or give one to a crystal that really has none."], "caution": "The crystal's structure or ground state is in some doubt; see the notes after the results.", "structure": {"cell": {"a": 8.25, "b": 13.766, "c": 5.395, "beta": 113.78}, "sites": [["Pu", "4g", 0, 0.2305, 0], ["H", "4i", 0.094, 0, 0.7579], ["H", "4i", 0.318, 0, 0.985], ["C", "4i", 0.2296, 0, 0.7695], ["P", "8j", 0.2426, 0.3848, 0.3639], ["O", "8j", 0.0476, 0.3604, 0.2855], ["O", "8j", 0.1438, 0.1197, 0.3329], ["O", "8j", 0.2015, 0.1922, 0.7978]], "relaxed_in": "r²SCAN+U (U = 1 eV on Pu)", "starting_structure": "a calculated one from the Materials Project"}, "values": {"mean_charges_e": {"Pu": 2.67, "H": 0.12, "C": -1.4, "P": 3.67, "O": -1.48}, "mean_basin_volumes_Å3": {"Pu": 15.6, "H": 5.5, "C": 12.9, "P": 3.4, "O": 15.4}}, "ground_state": {"method": "r²SCAN+U", "program": "our DFT code", "energy_above_hull_meV_per_atom": 86, "magnetic_order": "ferromagnetic", "kind_of_order_is_decided_in_this_method": false}, "notes_on_the_results": {"notes": ["The remaining notes are on the crystal's structure and ground state.", "The ground state's moments on plutonium are the spins alone, without the orbital moments that spin–orbit coupling brings. The real moments on plutonium, and their order, may be quite different, or they may vanish.", "The magnetic order is undecided, since the lowest states are too close to rank with confidence.", "The gap depends on the order: in r²SCAN+U and on the same k-points, another state, with opposed spins and no net moment, has a gap that is 0.06 eV wider.", "An order of the f orbitals strains the crystal by up to 1.0% and shifts atoms by up to 0.06 Å, which is averaged out in the structure that is given."]}, "run_times": {"this_property": ["Our DFT code, r²SCAN+U single point with Bader charges (24 atoms, 200 k-points, spin-polarised): 1.9 min on 16 vCPUs (AMD EPYC)."]}}